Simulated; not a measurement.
{"formula": "LaAg9Zn3", "space_group": "C2/m", "property": "electric field gradients and quadrupole couplings", "method": {"name": "r²SCAN", "program": "dft", "known_error": "In our tests on 74 crystals, 83 quadrupole couplings of various elements lay typically 10% from the measured ones, and within 25% four times in five, though small ones can be far off."}, "notes": ["The gradients are for atoms at rest. Vzz is the tensor's principal value of largest size. A coupling is the size of eQVzz/h, for the isotope's tabulated quadrupole moment Q (Stone, IAEA, INDC(NDS)-0833, 2021). A site's number counts its element's sites in the structure's order."], "caution": "Some of these results are doubtful; see the notes after them.", "values": {"sites": {"La": {"Vzz_1e21_V_per_m2": 1.52, "asymmetry": 0.13, "Vzz_axis": "at 65° to its shortest bond (to Ag)", "isotope": "139La", "quadrupole_coupling_size_MHz": 7.58, "highest_NQR_line_MHz": 1.62}, "Ag1": {"Vzz_1e21_V_per_m2": 4.97, "asymmetry": 0.46}, "Ag2": {"Vzz_1e21_V_per_m2": -5.26, "asymmetry": 0.06}, "Ag3": {"Vzz_1e21_V_per_m2": 3.6, "asymmetry": 0.72}, "Zn1": {"Vzz_1e21_V_per_m2": -3.37, "asymmetry": 0.71, "isotope": "67Zn", "quadrupole_coupling_size_MHz": 9.94, "highest_NQR_line_MHz": 2.76}, "Zn2": {"Vzz_1e21_V_per_m2": -1.32, "asymmetry": 0.79, "isotope": "67Zn", "quadrupole_coupling_size_MHz": 3.88, "highest_NQR_line_MHz": 1.06}}}, "structure": {"cell": {"a": 5.257, "b": 13.447, "c": 7.057, "beta": 109.37}, "sites": [["La", "2a", 0, 0, 0], ["Ag", "2c", 0, 0, 0.5], ["Ag", "8j", 0.0932, 0.3891, 0.2175], ["Ag", "8j", 0.1559, 0.1789, 0.3459], ["Zn", "2d", 0, 0.5, 0.5], ["Zn", "4e", 0.25, 0.25, 0]], "relaxed_in": "r²SCAN", "starting_structure": "a calculated one from the Alexandria database"}, "ground_state": {"method": "r²SCAN", "program": "dft", "energy_above_hull_meV_per_atom": 3, "magnetic_order": "none"}, "notes_on_the_results": {"notes": ["At La, a coarser mesh of k-points changes the gradient by 10%.", "At Ag1, Ag2, Ag3, Zn1 and Zn2, a coarser mesh of k-points may change the gradient by up to a quarter, or by 0.04 × 10²¹ V/m² where it is small."]}, "run_times": {"this_property": ["r²SCAN single point with electric field gradients, 2 runs (13 atoms): 15 s (420 k-points) and 22 s (864 k-points) on 16 vCPUs (AMD EPYC)."]}}